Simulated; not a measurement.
{"formula": "Cu12Sb4S13", "space_group": "I-43m", "property": "the band gap in LAK, TASK, mTASK or HLE17, semilocal stand-ins for a hybrid", "method": {"name": "a meta-GGA made for gaps, starting from the crystal as relaxed in r²SCAN", "program": "VASP 6.6.1", "settings": {"functional": "HLE17"}, "run_in": "HLE17", "in_general": "Each meta-GGA is self-consistent on the ground state's structure and magnetic order, without spin–orbit coupling. In our tests against measured gaps, mean errors for s–p semiconductors and wide-gap insulators were: TASK +0.1 and −0.5 eV, mTASK +0.4 and +0.5, LAK −0.2 and −2.4, HLE17 −0.3 and −1.7, and r²SCAN −0.6 and −2.5. All were low for oxides with empty d shells, and TASK averaged −0.7 in oxides and fluorides. VASP gives the levels, and our own scripts find the band edges. Any check in GPAW calls Libxc through a wrapper of our own for LAK and HLE17, and makes some of its PAW files afresh.", "caveats": ["The ground state's runs didn't search the filling of the open d or f shell, so a state of lower energy, perhaps with a gap, may have been missed.", "HLE17's authors scaled its exchange and correlation empirically, partly to match semiconductors' measured band gaps, and this crystal may have been among those used."]}, "structure": {"cell": {"a": 10.306}, "sites": [["Cu", "12d", 0.25, 0.5, 0], ["Cu", "12e", 0.2222, 0, 0], ["Sb", "8c", 0.2286, 0.2286, 0.2286], ["S", "2a", 0, 0, 0], ["S", "24g", 0.1163, 0.1163, 0.635]], "relaxed_in": "r²SCAN", "starting_structure": "a measured one from the Crystallography Open Database"}, "values": {"band_gap_in_HLE17_in_eV": 0, "excess_of_the_least_direct_gap_over_the_band_gap_in_HLE17_in_eV": null}, "notes_on_the_results": {"notes": ["Band gap in HLE17, by VASP, on the structure and in the magnetic order that r²SCAN gave: none, so it is a metal. It is a half-metal, with a gap of 1.77 eV in the majority spin. It keeps the ground state's symmetry and order of moments, so a gapped state with the orbitals or the charges ordered otherwise would be missed.", "Band gap in r²SCAN itself, by our DFT code in the ground state: none, so it is a metal.", "Moments within atomic spheres in HLE17: Cu 0.03 to 0.14 μB (r²SCAN has 0.04 to 0.15)."]}, "run_times": {"this_calculation": ["VASP, HLE17 ground state and band-edge search, including its r²SCAN start (29 atoms, 4×4×4 k-mesh, spin-polarised): 2.0 h on 16 vCPUs (AMD EPYC)."]}}